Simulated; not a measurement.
{"formula": "Pd2Te3Se", "space_group": "C2/m", "property": "band gap", "method": {"name": "HSE06, without phonons or spin–orbit coupling, but for the values that name the coupling", "program": "dft", "known_error": "In our tests HSE06 closed several narrow gaps, of up to 0.3 eV, and an optical one of 0.75 eV. A zero can also be false where the real crystal has a lower symmetry."}, "notes": ["The calculation keeps the crystal's symmetry, so it could miss a gap that needs orbitals or charges to order, or atoms to pair."], "structure": {"cell": {"a": 12.805, "b": 7.876, "c": 6.971, "beta": 119.94}, "sites": [["Pd", "2a", 0, 0, 0], ["Pd", "2b", 0, 0.5, 0], ["Pd", "4f", 0.25, 0.25, 0.5], ["Te", "4i", 0.2398, 0, 0.2254], ["Te", "8j", 0.0095, 0.2483, 0.2702], ["Se", "4i", 0.273, 0, 0.7509]], "relaxed_in": "r²SCAN+rVV10", "starting_structure": "a calculated one from the Alexandria database"}, "values": {"band_gap_eV": 0.0, "band_gap_with_spin_orbit_eV": 0.0}, "ground_state": {"method": "r²SCAN+rVV10", "program": "dft", "energy_above_hull_meV_per_atom": 73, "band_gap_eV": 0.0, "band_gap_with_spin_orbit_eV": 0.0, "magnetic_order": "none"}, "notes_on_the_results": {"notes": ["When HSE06 is made self-consistent with spin–orbit coupling, there is still no gap."]}, "run_times": {"this_property": ["HSE06 single point with band energies (12 atoms, 60 k-points, bands at 5 k-points): 37 s on 16 vCPUs (AMD EPYC).", "HSE06 single point (12 atoms, 60 k-points): 76 s on 16 vCPUs (Intel Xeon).", "r²SCAN+SOC single point with band energies (12 atoms, 105 k-points, with a search for the band edges over many further k-points): 1.8 min on 16 vCPUs (Intel Xeon).", "HSE06+SOC single point with band energies (12 atoms, 60 k-points, bands at 3 k-points): 12 min on 16 vCPUs (Intel Xeon).", "r²SCAN single point (12 atoms, 30 k-points): 20 s on 4 vCPUs (Intel Xeon).", "r²SCAN single point (12 atoms, 336 k-points): 22 s on 16 vCPUs (Intel Xeon).", "r²SCAN single point with band energies (12 atoms, 150 k-points, bands at 238 k-points): 30 s on 16 vCPUs (Intel Xeon).", "Together these used 4.5 vCPU-hours."]}}